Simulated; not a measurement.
{"formula": "Pd14PtBi", "space_group": "Amm2", "property": "magnetic ground state among collinear orders", "method": {"name": "r²SCAN", "program": "dft", "known_error": "On metals with no moment on V to Ni or in an f shell in our tests, it told rightly whether a magnet has a net moment or is an antiferromagnet in 4 of 7, gave moments to 7 of 18 that have no magnetic order, and made weak magnets' moments several times too large. Its competing phases and elements may have used any of our builds. Put on one zero, their energies agreed within 0.13 meV per atom in nine of ten, but about one magnetic run in fifty ended in another state."}, "notes": ["The moments are spins alone, and a site's is that within a sphere whose radius is about 0.4 of its atom's shortest bond.", "A label such as Pd1 counts that element's sites, in the structure's order.", "The values with spin–orbit coupling rest on a further run, with no atom moved and the spins started along c. All the others leave it out."], "caution": "Some of these results are doubtful; see the notes after them.", "structure": {"cell": {"a": 9.172, "b": 5.627, "c": 9.627}, "sites": [["Pd", "2a", 0, 0, 0], ["Pd", "2a", 0, 0, 0.4994], ["Pd", "4c", 0.2449, 0, 0.6672], ["Pd", "4c", 0.2484, 0, 0.1682], ["Pd", "4d", 0, 0.2494, 0.2493], ["Pd", "4e", 0.5, 0.2499, 0.5851], ["Pd", "8f", 0.2459, 0.2476, 0.4187], ["Pt", "2b", 0.5, 0, 0.3345], ["Bi", "2b", 0.5, 0, 0.8346]], "relaxed_in": "r²SCAN", "starting_structure": "a calculated one from the Alexandria database"}, "values": {"magnetic_order": "ferromagnetic", "kind_of_order_is_decided_in_this_method": false, "net_moment_μB_per_formula_unit": 3.51, "magnetisation_T": 0.16, "site_moments_μB": {"Pd1": 0.35, "Pd2": 0.27, "Pd3": 0.23, "Pd4": 0.28, "Pd5": 0.36, "Pd6": 0.12, "Pd7": 0.23, "Pt": 0.2}, "spin_polarisation_at_fermi_level_percent": -53, "with_spin_orbit": {"sizes_of_spin_moments_μB": {"Pd": {"from": 0.07, "to": 0.26}, "Pt": 0.11}, "net_spin_moment_μB_per_formula_unit": 2.28}, "without_it_on_the_same_k_points": {"sizes_of_spin_moments_μB": {"Pd": {"from": 0.11, "to": 0.33}, "Pt": 0.19}, "net_spin_moment_μB_per_formula_unit": 3.21}, "list_of_orders": [{"order": "parallel spins", "energy_meV_per_magnetic_atom": 0}, {"order": "spins opposed in all of the Pd4–Pd4 pairs at 4.61 Å (no moment on Pt)", "energy_meV_per_magnetic_atom": 2.5}, {"order": "no moments", "energy_meV_per_magnetic_atom": 4.5}]}, "ground_state": {"method": "r²SCAN", "program": "dft", "energy_above_hull_meV_per_atom": 40}, "notes_on_the_results": {"notes": ["By their coarse meshes of k-points, the list's energies can be several meV off.", "The polarisation is averaged over about 0.1 eV, and is negative since it favours the minority spin.", "The magnetic order is undecided, since the lowest states are too close to rank with confidence. One of them has opposed spins and no net moment, and the values are for another. DFT often gives a metal weak moments that the real one lacks, so this one's may not be real.", "This is the lowest state found from 11 collinear starts. The list's distances and energies, per magnetic atom, are from rougher runs with fewer k-points, on the structure relaxed from parallel spins. With the full k-points, and relaxed only where that promised a gain, the best other state lies 2.1 meV per magnetic atom higher. The atoms that count as magnetic here are 6/7 of the Pd and all of the Pt."]}}